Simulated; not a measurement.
{"formula": "Cs2KMnF6", "space_group": "I4/mmm", "property": "the elastic constants, and the bulk, shear and Young's moduli", "method": {"name": "small strains, starting from the crystal as relaxed in r²SCAN+rVV10", "program": "our DFT code", "run_in": "r²SCAN+rVV10", "as_run": ["Our DFT code strained the relaxed crystal, in r²SCAN+rVV10."], "by_quantity": ["elastic constant C₁₁, elastic constant C₁₂, elastic constant C₁₃, elastic constant C₃₃, elastic constant C₄₄, elastic constant C₆₆: r²SCAN+rVV10; in the listed cell's axes, as a mean over any domains of the calculated I4/mmm structure"], "in_general": "The cell is strained slightly along each independent direction, its atoms are relaxed, and the elastic constants are read from the stresses, in the ground state's own method and magnetic order. The moduli are Hill's means for a dense polycrystal at 0 K. They say how a perfect crystal gives at first, and nothing of when it yields or breaks. Our DFT code, VASP or ABINIT gives the forces and stresses, and our own scripts fit the constants to them. Outside our DFT code they also relax the atoms, and they correct VASP's stress for its cutoff."}, "notes": ["Our DFT code strained the relaxed crystal, in r²SCAN+rVV10."], "values": {"bulk_modulus_in_GPa": 43, "shear_modulus_in_GPa": 20, "Young's_modulus_in_GPa": 53}, "structure": {"cell": {"a": 6.235, "c": 9.252}, "sites": [["Cs", "4d", 0, 0.5, 0.25], ["K", "2a", 0, 0, 0], ["Mn", "2b", 0, 0, 0.5], ["F", "4e", 0, 0, 0.2736], ["F", "8h", 0.2884, 0.2884, 0]], "relaxed_in": "r²SCAN+rVV10", "starting_structure": "a calculated one from the Materials Project"}, "notes_on_the_results": {"notes": ["Elastic constants in GPa (atoms relaxed under strains of about 1%, x along a and y in the plane of a and b): C₁₁ = 70.6, C₁₂ = 39.4, C₁₃ = 22.1, C₃₃ = 82.8, C₄₄ = 16.2, C₆₆ = 26.0.", "A polycrystal, by Hill's mean: bulk modulus 43.4 GPa, shear modulus 20.2 GPa, Young's modulus 52.5 GPa, Poisson's ratio 0.30."]}, "run_times": {"this_calculation": ["Our DFT code, r²SCAN+rVV10 relaxation in a fixed cell for the elastic constants, 5 runs (20 atoms, 64 k-points, spin-polarised): from 7 s (1 step) to 24 s (4 steps) on 16 vCPUs (AMD EPYC), summing to 83 s."]}}